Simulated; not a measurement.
{"film": "amorphous In–La oxide (In:La = 5:1)", "defect": "one added H", "series": "Added H atoms in amorphous In–La oxide (In:La = 5:1), from site to site", "method": "Plane-wave PAW DFT in our DFT code, at the one k-point (¼, ¼, ¼) and at the film's own fixed lattice. r²SCAN found the structures, with the middle of a smooth cutoff at 330 eV in the searches and then at 540 eV. HSE06, DD-PBE0 and HISS are single points at those structures, at 510 eV. DD-PBE0 has 1/ε∞ = 0.245 of exact exchange, by the film's calculated ε∞, and HISS is a double range-separated hybrid. An even number of electrons was relaxed without spin, and then tested for a lower magnetic state in r²SCAN, but in the hybrids only at saddles with a narrow gap. \"HSE06, relaxed\" is no single point, but has each structure converged again in HSE06. At each charge DFT relaxed starting structures about the site, and for a full shell that stayed there a learned potential proposed more. The lowest form at the site was taken, which needn't be the lowest in the cell. Where hops were searched, it then settled, step by step, into any lower minimum that it reaches with its electrons kept, either over less than 0.2 eV or, if that minimum is no hop away, by a way no higher than its lowest hop. Values are for the settled form unless they say otherwise. H was searched throughout one sphere, of radius 3.5 Å about an O, so its forms lie at different places. At +1 it's a hydroxyl. At −1 it was searched as H⁻ on metal, and separately as a hydroxyl beside two electrons that metals trap within 4.2 Å of the H, and a level takes the lower of those in each method unless it says otherwise. That second search mostly began by drawing two metals together as the O between them made way, or by making room for a lone pair on any Sn, Sb or Ge. It had no learned potential, hops or settling, so how fast its form arises is unknown, and charge 0 wasn't started from it. A formation energy has the Fermi level at the conduction edge, counts O from ½O₂ and H from ½H₂ at rest, and has Kumagai and Oba's correction for a charge's images. A level (q/q′) is the Fermi level at which those charges tie. Levels are counted from the same method's conduction edge in the perfect cell, with its atoms at rest, so a negative one is in the gap and a positive one in the band. That edge is at Γ, from a 2×2×2 mesh. Electrons that spread over more than a quarter of the atoms are the band's, and give no value. Atoms' shares and charges, lengths and harmonic wavenumbers are r²SCAN's. A free energy adds the ideal gas and three modes for each atom that comes or goes, and no other change in the film's vibrations or edges. To see whether the glass itself had relaxed, each full shell's form was undone, with any missing O put back in the best of up to 25 holes. A form one hop away wasn't, and may include such a gain. It's the end of one of the lowest few hops, and others may end lower. A metal counts as bonded to O and to H within 2.65 and 2.45 Å for In and 3.2 and 2.9 Å for La. A bond to O is broken or made if it passes that by 0.15 Å on both sides. Coordinates are in Å from the O, the vacant site, the H or the middle of two H.", "film's_making": "The film is modelled by 6 cubic and periodic cells of 150 atoms, with no surface and no hydrogen of their own. They're fully oxidised (In at +3, La at +3), so no cation dopes them, and they have no carriers. A learned potential cooled each from a melt, at 30 K/ps from 1,900 to 700 K, at no pressure. Its cations began mixed at random, and cells so small can't show whether they would separate. r²SCAN relaxed the cells to zero pressure, though a cube keeps a shear stress, mostly of 1 to 2 GPa, and aged them: it put a vacancy (neutral, and +2) or a proton at each O, or a hydride beside each metal atom, relaxed, undid that and relaxed again, and kept forms that were over 0.04 eV lower with no O–O or metal–metal bond. A wider search can still find lower ones. A sputtered or ALD film isn't made so, and its structure may differ.", "known_errors": "A random sample of defects was repeated, across some tens of amorphous oxides of In or Sn with various other cations. At the same structures, 34 r²SCAN levels differed in VASP by 0.03 eV, and 70 formation energies by 0.05 (root mean squares; 2 and 4% of the gap). From each method's conduction edge, 136 levels lay on average 0.53 eV higher in r²SCAN than in the RPA with G₀W₀'s edge, and 0.38 higher in HSE06 (20 and 14% of G₀W₀'s gap). DD-PBE0's and HISS's differed from the RPA's by 2 and 4% of it (root mean squares), though their gaps are 19 and 23% wider. None of those was a one-electron level, or that of a hydroxyl's own search. At 16 sites in ten oxides with other cations than In, Ga and Zn, about 50% more starts were added to r²SCAN's search for a hydroxyl at −1. Fourteen kept their energy within 0.05 eV. One came out 0.09 eV higher, and one 0.74 lower, which lowers its level by about a third of r²SCAN's gap. The following tests are of the same methods in amorphous In–Ga–Zn oxides. At 34 sites r²SCAN's search was repeated with twice the effort and another seed. Of their 60 forms, 49 kept their energy within 0.05 eV. Seven came out lower, by up to 0.4 eV (about 30% of r²SCAN's gap), and four higher, by up to 0.75. Forms in five compositions were relaxed again in cells eight times as large, in r²SCAN at the lower cutoff and with no new search. Some bare vacancies then gave their electrons to the band, and fell by 0.4 to 1.5 eV (30% of r²SCAN's gap or more), so the small cell can hold forms that a film wouldn't. They were all three neutral ones whose filled level lay within 0.3 eV of the conduction edge, three of 13 from there to 0.7, and seven of nine at +1 within 0.6, but none of 13 deeper forms. With electrons kept at the defect, 39 levels moved by 0.05 eV (root mean square; 4% of that gap), and 81 formation energies by 0.06, but 20 others, in which more than five atoms move over 0.5 Å, by 0.18 (15%). Those tests were made before the hydroxyl was searched at −1. With about twice the starts its energy stayed within 0.05 eV at 17 of 24 sites, fell at six, by up to 0.3 eV (about 25% of r²SCAN's gap), and rose at one, by 0.4. A site then also starts from the whole cell's other minima, which lowered about one in eight, by a median of 0.3 eV and up to 1.2. Others may be missed by as much. In cells eight times as large, 20 forms with two electrons trapped beside one H were relaxed again too. Five of the nine whose filled level lay over r²SCAN's conduction edge or within 0.3 eV of it gave them to the band, but none of 11 deeper ones. With their electrons kept, their levels moved by 0.05 eV (root mean square; 3% of r²SCAN's gap). With the hydroxyl, 13 r²SCAN levels differed in VASP by 0.02 eV (2% of the gap), and 11 lay on average 0.57 eV over the RPA's, HSE06's 0.36 over, DD-PBE0's 0.04 under and HISS's 0.06 over (19, 12, 1 and 2% of G₀W₀'s gap). The correction for images puts its whole charge at the H, which by a model of two point charges lowers its level by about 0.02 eV.", "lab_check": "Nothing that this method gives for defects in this film has been checked against measurements. Against six measured amorphous oxides with Sn or Mg, HSE06's gaps were on average 31% too narrow, and HISS's and DD-PBE0's 12 and 15% off (root mean squares). What follows is of the same method in oxides of In, Ga and Zn alone. We found no measured thermodynamic level or formation energy of this defect in an amorphous film, so those and their trends with composition are unchecked. r²SCAN and HSE06 make H a shallow donor in crystalline ZnO, In₂O₃ and β-Ga₂O₃, as H or muonium is observed to be, while DD-PBE0 and HISS put its (+1/−1) level 0.3 eV under β-Ga₂O₃'s conduction edge. In dense amorphous InGaZnO₄ each method makes the lowest H⁺ stabler than the lowest H⁻ up to the conduction edge, in all eight cells, and in HSE06 no neutral atom was stable at any of 58 sites, as measured carriers and muons imply. A hydroxyl beside two trapped electrons, which was searched after that check, is stabler than the cell's lowest H⁺ at the edge in one of them in DD-PBE0 and HISS, and in none in r²SCAN or HSE06. With no bar set, H⁻'s filled level there (at the 50 or so sites where it stood out from the valence band) was on average 27% shallower in HSE06 than a measured state that grows with H but may be OH's, and 3 to 6% deeper in HISS and DD-PBE0. Five of hydrogen's harmonic wavenumbers in crystalline ZnO and In₂O₃ were 5.3% from measured ones in r²SCAN (root mean square, with the stretches' anharmonicity taken out), which just misses our bar of 5%. HSE06's gap of amorphous InGaZnO₄ is 21% under measured ones, and DD-PBE0's and HISS's are 8 to 9% over.", "cell": {"atoms": "In50 La10 O90", "side_Å": 12.79, "film's_density_g/cm³": 6.82}, "site": "cell 2, site 135, an O that was chosen at random, apart from its cell's others", "cell's_gap_eV": {"r²SCAN": 1.58, "HSE06": 2.49, "DD-PBE0": 3.14, "HISS": 3.33, "HSE06, relaxed": 2.54}, "calculated_static_permittivity_in_the_correction": 17.0, "charges": [{"charge": "+1", "starting_structures": "53, of which 4 went to another place or bonding", "hydrogen_is": "a hydroxyl", "hydrogen": [{"nearest_O_Å": 0.98, "next_O_Å": 1.96, "between_those_O_Å": 2.92, "nearest_O's_metals": "In at 2.08 Å (6 O), La at 2.50 Å (7 O), In at 2.55 Å (7 O)", "Bader_charge_e": 0.58}], "from_the_chosen_site_Å": 2.6, "film's_change": {"furthest_move": "O by 1.41 Å", "move_over_0.5_Å": "6 O and 1 In", "bonds_broken": "4 In–O", "bonds_made": "3 In–O"}, "atoms_within_3.5_Å_xyz": "H 0.00 0.00 0.00; O -0.12 -0.07 0.97; O 0.17 0.64 -1.85; In 1.45 1.03 1.80; O 2.55 0.42 0.00; O -2.07 1.54 0.23; In -0.50 2.41 -0.87; O -1.91 -1.84 -0.64; In -2.64 0.04 -1.03; La -0.17 -2.49 1.58; O 0.97 -2.71 -0.71; O 1.00 2.80 0.47; In 2.29 0.91 -2.01; In -0.55 -2.27 -2.19; In -2.00 0.96 2.36; O 2.14 -1.64 1.80; In 2.82 -1.77 -0.16", "H's_wavenumbers_cm⁻¹": [3431, 1012, 882], "formation_energy_eV": {"r²SCAN": -0.77, "HSE06": -0.5, "DD-PBE0": -0.22, "HISS": -0.06, "HSE06, relaxed": -0.46}, "of_which_the_images'_correction_in_r²SCAN_eV": 0.06}, {"charge": "0", "searched_without": "any start from the hydroxyl beside trapped electrons, which with one electron may be a form too, and the lowest", "starting_structures": "2, of which 1 trapped their charge elsewhere in the film and 1 gave electrons to the conduction band", "no_form": "r²SCAN found none here, and the hybrids weren't tried."}, {"charge": "−1", "searched_as": "H⁻ on metal", "starting_structures": "45, of which 3 went to another place or bonding and 4 gave electrons to the conduction band", "hydrogen_is": "H on metal", "hydrogen": [{"nearest_O_Å": 2.553, "its_metals": "In at 1.83 Å (5 O), In at 2.12 Å (5 O), La at 2.76 Å (6 O)", "Bader_charge_e": -0.48}], "from_the_chosen_site_Å": 3.46, "film's_change": {"furthest_move": "O by 2.82 Å", "move_over_0.5_Å": "1 O", "bonds_broken": "1 In–O and 1 La–O", "bonds_made": "2 In–O and 1 La–O"}, "atoms_within_3.5_Å_xyz": "H 0.00 0.00 0.00; In 1.74 0.49 0.29; In -1.84 0.76 0.73; O -1.77 1.19 -1.39; O -1.90 -1.63 1.01; La -0.04 -2.75 -0.12; O 2.26 -1.86 0.05; O -1.12 0.68 2.67; O 1.84 -0.06 2.35; O 1.29 2.48 1.28; O 2.66 0.18 -1.69; O 1.18 2.66 -1.27; In -0.32 2.17 -2.55; O -1.74 -2.06 -2.22", "H's_wavenumbers_cm⁻¹": [1463, 773, 670], "formation_energy_eV": {"r²SCAN": 0.82, "HSE06": 0.84, "DD-PBE0": 0.53, "HISS": 0.55, "HSE06, relaxed": 0.79}, "of_which_the_images'_correction_in_r²SCAN_eV": 0.08, "to_add_for_a_free_energy_eV": {"for its H, against 0.05 bar of H₂": {"100 °C": 0.3, "250 °C": 0.41}}}, {"charge": "−1", "searched_as": "a hydroxyl beside two trapped electrons", "starting_structures": "81, of which 33 gave electrons to the conduction band, 10 trapped their charge elsewhere in the film and 2 went to another place or bonding", "hydrogen_is": "a hydroxyl", "hydrogen": [{"nearest_O_Å": 0.963, "next_O_Å": 2.94, "between_those_O_Å": 3.29, "nearest_O's_metals": "In at 2.15 Å (5 O), La at 2.59 Å (6 O), La at 2.66 Å (7 O)", "Bader_charge_e": 0.54}], "trapped_electrons": {"of_the_highest_filled_level": "In with 3 O has 20% (and gains 0.76 e), In with 4 O has 11% (and gains 0.34 e)", "closest_of_those_metals": "In–In at 2.66 Å, against 3.21 in the perfect film"}, "from_the_chosen_site_Å": 0.83, "film's_change": {"furthest_move": "O by 2.80 Å", "move_over_0.5_Å": "3 O and 4 In", "bonds_broken": "9 In–O and 1 La–O", "bonds_made": "6 In–O and 2 La–O"}, "atoms_within_3.5_Å_xyz": "H 0.00 0.00 0.00; O 0.48 -0.83 -0.11; In -0.60 2.49 -0.48; In 1.76 -1.05 -1.82; O -2.46 -0.84 1.36; O 2.09 1.47 1.55; O -2.47 1.62 -0.73; O 0.30 -0.38 3.09; La 2.18 -1.28 1.89; La -0.71 -3.07 -0.64; O -0.07 -0.97 -3.13; O -0.25 2.17 -2.62; In 0.46 2.11 2.70", "H's_wavenumbers_cm⁻¹": [3746, 643, 391], "trapped_electrons'_Kohn–Sham_level_eV": {"r²SCAN": -0.97, "HSE06": -1.56, "DD-PBE0": -2.2, "HISS": -2.13, "HSE06, relaxed": -1.6}, "formation_energy_eV": {"r²SCAN": -0.17, "HSE06": -0.38, "DD-PBE0": -0.67, "HISS": -0.66, "HSE06, relaxed": -0.42}, "of_which_the_images'_correction_in_r²SCAN_eV": 0.03, "relaxed_at_+1,_in_r²SCAN_at_the_lower_cutoff": {"over_the_form_given_at_+1_eV": 1.48, "film's_furthest_atom_from_its_first_place_Å": 2.48}}], "level_(+1/−1)_from_the_conduction_edge_eV": {"r²SCAN": 0.3, "HSE06": 0.06, "DD-PBE0": -0.23, "HISS": -0.3, "HSE06, relaxed": 0.02}, "that_level_with_each_form_at_−1_eV": {"searched as H⁻ on metal": {"r²SCAN": 0.8, "HSE06": 0.67, "DD-PBE0": 0.38, "HISS": 0.31, "HSE06, relaxed": 0.62}, "searched as a hydroxyl beside two trapped electrons": {"r²SCAN": 0.3, "HSE06": 0.06, "DD-PBE0": -0.23, "HISS": -0.3, "HSE06, relaxed": 0.02}}, "stable_charge_at_the_conduction_edge,_before_any_hop": {"r²SCAN": "+1", "HSE06": "+1", "DD-PBE0": "−1", "HISS": "−1", "HSE06, relaxed": "+1"}, "those_methods_agree_on_it": false, "repeats": [{"method": "r²SCAN in VASP 6.6.1, with its usual PAW potentials (In_d, La, O and H), at 600 eV and at the same k-point and structures. Where a filled level lies within 0.5 eV of the conduction edge, the lower of a singlet and a triplet is taken. A charged cell's PBEsol start warns of BRMIX, as it begins from neutral atoms. The gases, the alignment, the gap and the edge are VASP's own, the last two from a run at Γ alone.", "cell's_gap_eV": 1.58, "formation_energy_by_charge,_with_the_first_form_at_−1_eV": {"+1": -0.8, "−1": 0.79}, "level_(+1/−1)_with_the_first_form_at_−1,_from_the_conduction_edge_eV": 0.79}], "notes": ["At charge +1, the film doesn't go back once the defect is undone, but in r²SCAN stays 0.38 eV over where it began.", "In the first form at −1, the film doesn't go back once the defect is undone, but in r²SCAN stays 0.86 eV over where it began.", "In the second form at −1, the film doesn't go back once the defect is undone, but in r²SCAN stays 0.77 eV over where it began."], "note_on_the_runs": "A run of rough relaxations has up to four, with the time of all and the steps of the longest.", "run_times": ["rough r²SCAN relaxations of a search, in our DFT code, 56 runs (150 to 151 atoms): 69 to 1,936 s each on 4 vCPUs (AMD EPYC, Intel Xeon).", "relaxations with a learned potential, and not DFT, 2 runs (151 atoms): 3 to 7 s each on one shared H100.", "r²SCAN relaxation and single point, in our DFT code, 7 runs (150 to 151 atoms): 156 to 329 s each on 8 vCPUs (AMD EPYC, Intel Xeon).", "single points in HSE06, DD-PBE0, HISS, with the search for lower states, in our DFT code, 3 runs (151 atoms): 43 to 61 s each on one H100.", "HSE06 relaxation and single point, in our DFT code, 3 runs (151 atoms): 23 to 34 s each on one H100.", "r²SCAN force constants by finite differences, in our DFT code, 3 runs (151 atoms): 383 to 1,258 s each on 8 vCPUs (AMD EPYC, Intel Xeon).", "the molecule H₂ in each method, in our DFT code (2 atoms): 108 s on 8 vCPUs (AMD EPYC 9755).", "single points in HSE06, DD-PBE0, HISS, with the search for lower states, in our DFT code (150 atoms): 776 s on 16 vCPUs (AMD EPYC).", "HSE06 relaxation and single point, in our DFT code (150 atoms): 495 s on 16 vCPUs (Intel Xeon).", "single points in r²SCAN, HSE06, DD-PBE0, HISS, with the search for lower states, in our DFT code (150 atoms): 2,173 s on 32 vCPUs (AMD EPYC).", "single points in HSE06, with the search for lower states, in our DFT code (150 atoms): 37 s on one H100."]}